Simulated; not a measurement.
{"formula": "AcPuPO2", "space_group": "Cmcm", "property": "electric field gradients and quadrupole couplings", "method": {"name": "r²SCAN", "program": "dft", "known_error": "In our tests on 74 crystals, none a known magnet or with a U, 83 quadrupole couplings lay typically 10% from the measured ones, but small ones can be far off, and in four salts with nearly degenerate d orbitals Fe's Mössbauer splittings were mostly 1.6 to 3 times too large."}, "notes": ["The gradients are for atoms at rest. Vzz is the tensor's principal value of largest size. A coupling is the size of eQVzz/h, for the isotope's tabulated quadrupole moment Q (Stone, IAEA, INDC(NDS)-0833, 2021).", "Spin–orbit coupling is left out, which can move the gradients at and beside Pu. In our tests it moved some heavy elements' by next to nothing, and Bi's in Bi₂Se₃ by over half.", "We haven't compared a gradient at Ac with measurement, so the known error doesn't cover it.", "The gradients are those of the magnetic state, whose order, uneven filling of the orbitals or slight distortion can give a site a gradient or an asymmetry that the structure's symmetry forbids. Where it makes a site's atoms differ, the largest is given. An NQR line leaves out the hyperfine field of that order, which would split it.", "The remaining notes are on the crystal's structure and ground state.", "A partly filled 5f shell has several states in r²SCAN, and a calculation can end in one that is up to 0.1 eV per atom above the lowest, with another gap and another ranking of the magnetic orders.", "r²SCAN puts the filled 5f levels of plutonium too high and the empty ones too low, so the real gap may be much wider than r²SCAN's, as it was by 1.5 to 2 eV in our tests of three dioxides.", "The ground state's two gaps alone don't show whether spin–orbit coupling has inverted the bands.", "With spin–orbit coupling a gap in r²SCAN is usually too narrow, unless the bands are inverted, so it needn't be nearer the real one than the gap without.", "r²SCAN can choose the wrong magnetic order, or give one to a crystal that really has none."], "caution": "Some of these results are doubtful; see the notes after them.", "structure": {"cell": {"a": 4.049, "b": 12.373, "c": 7.735}, "sites": [["Ac", "4c", 0, 0.2696, 0.25], ["Pu", "4a", 0, 0, 0], ["P", "4c", 0, 0.5403, 0.25], ["O", "8f", 0, 0.1657, 0.5566]], "relaxed_in": "r²SCAN", "starting_structure": "a calculated one from the Alexandria database"}, "values": {"sites": {"Ac": {"Vzz_1e21_V_per_m2": 26.0, "asymmetry": 0.58}, "Pu": {"Vzz_1e21_V_per_m2": null}, "P": {"Vzz_1e21_V_per_m2": -0.67, "asymmetry": 0.68}, "O": {"Vzz_1e21_V_per_m2": -0.96, "asymmetry": 0.98, "isotope": "17O", "quadrupole_coupling_size_MHz": 0.594, "highest_NQR_line_MHz": 0.158}}}, "ground_state": {"method": "r²SCAN", "program": "dft", "energy_above_hull_meV_per_atom": 23, "magnetic_order": "antiferromagnetic"}, "notes_on_the_results": {"notes": ["In 10²¹ V/m², Vzz comes out as −50.7 (asymmetry 0.09) at Pu. That isn't given as a value, since the f shell may be partly filled, and this calculation can't be relied on for which of its orbitals are filled.", "By Löwdin's projections, O's p orbital along the axis of Vzz holds 1.61 electrons, and the two across it 1.58 each on average. These counts move charge from anions to cations, so they compare only between sites with like neighbours, and to about 0.03 electron. In our tests an imbalance of under 0.2 electron followed the gradient poorly.", "Where the asymmetry is near 1, Vzz's sign and axis say little.", "The remaining notes are on the crystal's structure and ground state.", "The ground state's moments on plutonium are the spins alone, without the orbital moments that spin–orbit coupling brings. The real moments on plutonium, and their order, may be quite different, or they may vanish."]}, "run_times": {"this_property": ["r²SCAN single point with electric field gradients (20 atoms, 120 k-points, spin-polarised): 55 s on 16 vCPUs (Intel Xeon).", "r²SCAN single point (20 atoms, 120 k-points, spin-polarised): 1.9 min on 16 vCPUs (Intel Xeon).", "Together these used 44 vCPU-minutes."]}}